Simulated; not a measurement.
{"formula": "CsGeSb", "space_group": "P3m1", "property": "refractive index and optical absorption", "method": {"name": "r²SCAN with spin–orbit coupling, by independent particles, with the shift that would give HSE06's gap without the coupling, and without excitons, local fields or phonons", "program": "dft"}, "notes": ["Optical spectrum by independent particles, in the DFT code with r²SCAN and spin–orbit coupling, on the structure that r²SCAN+rVV10 relaxed, without excitons, local fields or phonons. Each transition is smeared by 0.1 eV, which limits how well an onset is placed.", "The remaining notes are on the crystal's structure and ground state.", "The ground state's two gaps alone don't show whether spin–orbit coupling has inverted the bands.", "With spin–orbit coupling a gap in r²SCAN+rVV10 is usually too narrow, unless the bands are inverted, so it needn't be nearer the real one than the gap without."], "caution": "Some of these results are doubtful; see the notes after them.", "values": {"refractive_index_at_589_nm": null, "onset_of_direct_absorption_at_1_per_μm_eV": null}, "structure": {"cell": {"a": 4.25, "c": 6.779}, "sites": [["Cs", "1a", 0, 0, 0], ["Ge", "1b", "1/3", "2/3", 0.3833], ["Sb", "1c", "2/3", "1/3", 0.5683]], "relaxed_in": "r²SCAN+rVV10", "starting_structure": "a calculated one from the Alexandria database"}, "ground_state": {"method": "r²SCAN+rVV10", "program": "dft", "energy_above_hull_meV_per_atom": 75, "magnetic_order": "none"}, "notes_on_the_results": {"notes": ["Since the unshifted direct gap with the coupling is so narrow, none of the figures in these notes is given as a value.", "Every transition is moved up by 0.10 eV, which without the coupling would make the least direct gap 0.41 eV, as in HSE06. The coupling narrows r²SCAN's least direct gap by 0.17 eV, to 0.14 eV, which the shift makes 0.24 eV. It narrows r²SCAN's band gap by 0.15 eV, and the same change turns the 0.33 eV in HSE06 into 0.18 eV.", "Averaged over polarisations, absorption reaches 1 per μm (10⁴ cm⁻¹) at 0.24 eV, which is 0.06 eV above the band gap of 0.18 eV, and 10 per μm at 1.50 eV. At 589 nm (2.10 eV) it is 22 per μm.", "Up to 7 eV, the mean ε₂, smoothed by 0.1 eV, has a peak of 16 at 3.5 eV.", "With the ions held, the mean permittivity is 15.25 in the static limit, for a long-wave index of 3.90 and a birefringence of 0.447. At 589 nm the mean refractive index is 3.72 (4.01 across c and 3.08 along c), with a birefringence of 0.921. That photon's energy lies above the direct gap, so the index there is the real part of a complex one, and can change fast with the wavelength. The mean index rises by 0.0160 from 656 to 486 nm, for an Abbe number of 170.0, which doesn't count, since the crystal absorbs at or near those wavelengths.", "Sunlight (AM1.5G) offers 69.0 mA/cm² above the band gap of 0.18 eV, of which a film 500 nm thick on a mirror, with no reflection at its front, absorbs 67.3 by direct transitions. With only the radiative loss of a perfect absorber with that gap, the film's efficiency would be 1.0%.", "Without the coupling, by the same functional and shift, absorption would reach 1 per μm at 0.41 eV, which is 0.08 eV above its band gap of 0.33 eV; at 589 nm the absorption would be 22 per μm and the index 3.71; the film's efficiency would be 5.9%.", "The coupling could be strong enough here to have inverted the bands, which this crystal's symmetry wouldn't show. If it has, this isn't an ordinary insulator's spectrum. With the coupling the unshifted direct gap is under 0.15 eV. In this sum one k-point at so narrow a gap stands for its whole cell of the mesh, or is missed, so the absorption near the edge and the permittivity can be out several times over.", "The remaining notes are on the crystal's structure and ground state.", "In r²SCAN+rVV10, a gap as narrow as this crystal's is often half the real one, or less."], "on_the_method": {"known_error": "Our tests don't cover a spectrum that fails its checks."}}, "run_times": {"this_property": ["r²SCAN single point, 2 runs (3 atoms): 6 s (108 k-points) and 10 s (450 k-points) on 4 vCPUs (Intel Xeon).", "r²SCAN single point with band energies, 4 runs (3 atoms, 243 k-points): from 9 s (bands at 20 k-points) to 15 s (bands at 57 k-points) on 4 vCPUs (Intel Xeon), summing to 50 s.", "HSE06 single point with band energies, 5 runs (3 atoms, 196 k-points): from 25 s (bands at 5 k-points) to 35 s (bands at 21 k-points) on 16 vCPUs (Intel Xeon), summing to 2.5 min.", "r²SCAN+SOC single point with band energies (3 atoms, 196 k-points, with a search for the band edges over many further k-points): 9 s on 16 vCPUs (Intel Xeon).", "r²SCAN+SOC ground state and band symmetries (3 atoms, 144 k-points): 5 s on 16 vCPUs (AMD EPYC).", "r²SCAN+SOC single point with independent-particle optics (3 atoms, 450 k-points, 28,800-point k-mesh for the optics, 76 bands): 9.1 min on 16 vCPUs (Intel Xeon).", "r²SCAN single point with independent-particle optics (3 atoms, 450 k-points, 28,800-point k-mesh for the optics, 38 bands): 86 s on 16 vCPUs (Intel Xeon).", "r²SCAN single point with independent-particle optics (3 atoms, 384 k-points, 38 bands, k·p interpolation between the k-points): 37 s on 4 vCPUs (Intel Xeon).", "Together these used 3.6 vCPU-hours."]}}